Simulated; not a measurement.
{"material": "amorphous Ga₂O₃ on monolayer MoTe₂", "family": "amorphous insulators on monolayer channels", "design": {"channel": "MoTe2", "host": "Ga", "guest": null, "share": 0.2, "nitrogen": 0}, "what": "one periodic stack of amorphous Ga₂O₃ and monolayer MoTe₂, with two interfaces", "formula": "Ga68Mo12H8O106Te24", "method": "A stack is periodic, with one perfect trigonal prismatic sheet of 12 formula units between the two faces of a film of the insulator. The film was melted and quenched alone by the learned potential PET-MAD, with every mass set to 25 u, and four hydrogens on each face, which extra anions balance (two H₂O in an oxide). Restraints kept it within 21 Å, the anions apart, and each hydrogen on an anion near its face. That potential, with D3's dispersion, laid the sheet on the film and set the stack's height. Then r²SCAN+rVV10 relaxed its atoms for up to about eight steps at Γ, and r²SCAN at one other k-point lined up the sheet and the film's middle by the potentials at their atoms. The insulator's edges are medians over 6 cells of the glass alone, which PET-MAD quenched and r²SCAN relaxed. They are from PBE0 with 1/ε∞ of exact exchange, in one snapshot of PET-MAD's zero-point and 300 K vibrations. The sheet is cut from the 2H crystal, as r²SCAN+rVV10 relaxes that. Its edges are the free sheet's in HSE06, each moved as spin–orbit coupling moves r²SCAN's. The code is our DFT code, but for the crystal, the spin–orbit shifts and the glass's ε∞, which are VASP's.", "check_against_measurements": {"summary": "This method failed its check, against 20 barriers for holes by photoemission on MoS₂ and WS₂ of one or more layers. A change of insulator was 1.31 eV off (root mean square), where 0.5 was allowed and predicting no change gives 1.28. The values were 1.0 eV off, and the worst, one each of TiO₂ and ZnO, 2.5 eV. Three changes of channel on silica were 0.95 eV off, against 0.57. Six conduction edges by internal photoemission were from 0.4 eV too low to 1.4 eV too high. These figures are from before hydrogen was tethered to the anions in the melt. The channel's gap, which the barrier for electrons subtracts, is unchecked, as are the density, the permittivity and the bonds.", "properties": {}}, "caveats": ["The barriers rest on the dipoles of the film's faces, which the potential and the assumed amount of hydrogen set, and the standard errors leave that out. The potential feels no long-range field, and nothing keeps a film unpolarised. So a stack's barriers are for the film's middle, between faces whose own can differ by 2 eV. An insulator that is grown on a sheet may meet it quite differently, and its screening of the sheet's gap isn't included.", "A stack has a gap if r²SCAN gives it over 0.3 eV at its one k-point. The others are averaged in, and the mean is unsound if they are the majority.", "By our own rule, a cell is partly crystallised if its cations' strongest Bragg peak is over half a perfect crystal's. Glassy ones have 0.15 to 0.4 of it, and some lie between.", "The hybrid's gaps of these glasses can miss those of real films by about 2 eV either way. Silica's is 9.9 eV against a measured 8.9 (Afanas'ev and Stesmans, 2000).", "The quick quench leaves defects in some films, such as molecules of water, or silicon with under four anions."], "this_stack": {"electron_barrier_ev": -0.338, "hole_barrier_ev": 3.651, "r2scan_gap_at_one_k_point_ev": 0.891}, "mean_of_all_stacks": {"electron_barrier_ev": -0.324, "hole_barrier_ev": 3.636, "percent_with_a_gap": 93.333}, "partly_crystallised": false, "strongest_bragg_peak_of_the_cations": 0.142, "closest_pair_across_without_hydrogen": {"atoms": "Te–O", "angstrom": 2.9}, "hydrogens_on_no_anion": 0, "quench_ps": 15.6, "structure_from_learned_potential": {"lattice_angstrom": [[12.271, 0.0, 0.0], [-6.135, 10.627, 0.0], [0.0, 0.0, 25.854]], "sites_fractional": [["Mo", 0.2016, 0.6826, 0.065], ["Te", 0.8719, 0.3456, 0.9959], ["Te", 0.8712, 0.3522, 0.1332], ["Mo", 0.3694, 0.0168, 0.0655], ["Te", 0.0376, 0.6838, 0.9936], ["Te", 0.0331, 0.6809, 0.1331], ["Mo", 0.2017, 0.1823, 0.0653], ["Te", 0.8688, 0.8506, 0.9955], ["Te", 0.8688, 0.8486, 0.1347], ["Mo", 0.3677, 0.5158, 0.0656], ["Te", 0.0349, 0.1816, 0.9954], ["Te", 0.0361, 0.1822, 0.1354], ["Mo", 0.5355, 0.8505, 0.066], ["Te", 0.2019, 0.5154, 0.9958], ["Te", 0.2017, 0.517, 0.1355], ["Mo", 0.5347, 0.3493, 0.0645], ["Te", 0.2029, 0.0164, 0.9955], ["Te", 0.2011, 0.0147, 0.1346], ["Mo", 0.7023, 0.685, 0.0648], ["Te", 0.3673, 0.3492, 0.9954], ["Te", 0.3689, 0.3494, 0.1348], ["Mo", 0.8689, 0.0165, 0.0657], ["Te", 0.5338, 0.6833, 0.9962], ["Te", 0.5349, 0.6825, 0.1349], ["Mo", 0.7025, 0.1829, 0.0655], ["Te", 0.3695, 0.8502, 0.9961], ["Te", 0.367, 0.8489, 0.1353], ["Mo", 0.8716, 0.5165, 0.0618], ["Te", 0.5362, 0.1833, 0.9958], ["Te", 0.5362, 0.1845, 0.1351], ["Mo", 0.035, 0.8487, 0.0644], ["Te", 0.7006, 0.5183, 0.9952], ["Te", 0.7074, 0.517, 0.1306], ["Mo", 0.0376, 0.3486, 0.0656], ["Te", 0.7024, 0.0163, 0.9958], ["Te", 0.7024, 0.0173, 0.1356], ["Ga", 0.2796, 0.2494, 0.467], ["Ga", 0.0007, 0.7427, 0.8187], ["O", 0.2462, 0.0209, 0.352], ["Ga", 0.4655, 0.697, 0.5518], ["Ga", 0.7467, 0.6507, 0.5492], ["O", 0.5017, 0.0518, 0.2781], ["Ga", 0.8361, 0.228, 0.3988], ["O", 0.058, 0.5997, 0.4558], ["O", 0.0519, 0.6028, 0.5779], ["O", 0.7269, 0.615, 0.7835], ["O", 0.6483, 0.3943, 0.3247], ["O", 0.5538, 0.1268, 0.7568], ["Ga", 0.9933, 0.5262, 0.3817], ["O", 0.6781, 0.001, 0.8098], ["O", 0.8318, 0.4941, 0.4135], ["O", 0.3611, 0.4274, 0.462], ["Ga", 0.8481, 0.0958, 0.8333], ["O", 0.6027, 0.2245, 0.5364], ["Ga", 0.5405, 0.0288, 0.8137], ["O", 0.3897, 0.2108, 0.2796], ["O", 0.1596, 0.2456, 0.5759], ["O", 0.4901, 0.0569, 0.3868], ["O", 0.1007, 0.1888, 0.4727], ["O", 0.0203, 0.8281, 0.3144], ["O", 0.0608, 0.3927, 0.7307], ["O", 0.9582, 0.6168, 0.77], ["Ga", 0.2678, 0.752, 0.785], ["Ga", 0.6065, 0.8586, 0.7678], ["O", 0.6131, 0.594, 0.6837], ["Ga", 0.3835, 0.0174, 0.648], ["Ga", 0.4504, 0.566, 0.6677], ["O", 0.5001, 0.7017, 0.6244], ["Ga", 0.5994, 0.819, 0.4464], ["O", 0.9238, 0.7047, 0.5313], ["O", 0.2406, 0.1389, 0.7897], ["Ga", 0.574, 0.0303, 0.4462], ["Ga", 0.5172, 0.38, 0.285], ["O", 0.9462, 0.5026, 0.6694], ["Ga", 0.1948, 0.5426, 0.7074], ["Ga", 0.4207, 0.1319, 0.5188], ["O", 0.9643, 0.7509, 0.4244], ["Ga", 0.172, 0.5549, 0.5766], ["Ga", 0.4941, 0.948, 0.3364], ["O", 0.5314, 0.6826, 0.4889], ["O", 0.9006, 0.2514, 0.5059], ["Ga", 0.9358, 0.9812, 0.7418], ["Ga", 0.7005, 0.5011, 0.3827], ["Ga", 0.6267, 0.249, 0.6066], ["O", 0.717, 0.8226, 0.4012], ["Ga", 0.7899, 0.5072, 0.7685], ["O", 0.8535, 0.2361, 0.8571], ["O", 0.5854, 0.4757, 0.228], ["Ga", 0.3374, 0.0247, 0.409], ["Ga", 0.8241, 0.769, 0.4257], ["O", 0.0854, 0.9834, 0.717], ["O", 0.6995, 0.3631, 0.8062], ["O", 0.041, 0.9143, 0.5857], ["O", 0.7626, 0.8565, 0.7525], ["O", 0.1745, 0.8374, 0.8023], ["O", 0.2145, 0.8557, 0.4156], ["O", 0.874, 0.9953, 0.8778], ["O", 0.9649, 0.1258, 0.7771], ["O", 0.5935, 0.6752, 0.2719], ["Ga", 0.0898, 0.8724, 0.3816], ["O", 0.3488, 0.5538, 0.7224], ["O", 0.9288, 0.7351, 0.88], ["O", 0.2389, 0.3604, 0.8019], ["O", 0.4327, 0.2539, 0.865], ["Ga", 0.0025, 0.4303, 0.4838], ["Ga", 0.376, 0.886, 0.5562], ["O", 0.3681, 0.4183, 0.6311], ["Ga", 0.6816, 0.1414, 0.279], ["Ga", 0.5414, 0.8732, 0.6366], ["O", 0.3133, 0.6878, 0.552], ["Ga", 0.4446, 0.376, 0.5806], ["O", 0.7306, 0.6294, 0.4737], ["O", 0.1874, 0.6861, 0.72], ["O", 0.3653, 0.7892, 0.3266], ["O", 0.0234, 0.9874, 0.3815], ["Ga", 0.7583, 0.2708, 0.5087], ["Ga", 0.648, 0.0978, 0.7052], ["O", 0.3066, 0.5921, 0.2584], ["O", 0.9257, 0.5307, 0.3151], ["O", 0.3243, 0.1206, 0.4593], ["Ga", 0.7171, 0.9508, 0.5496], ["O", 0.9064, 0.0601, 0.5581], ["O", 0.7312, 0.2828, 0.2409], ["Ga", 0.2877, 0.1877, 0.7182], ["O", 0.3222, 0.0669, 0.6993], ["O", 0.3674, 0.0386, 0.5788], ["O", 0.0953, 0.7923, 0.6473], ["Ga", 0.8867, 0.4914, 0.5943], ["O", 0.8896, 0.7307, 0.693], ["O", 0.5295, 0.6965, 0.7899], ["O", 0.5638, 0.5288, 0.5494], ["Ga", 0.7485, 0.7138, 0.7232], ["Ga", 0.9992, 0.9716, 0.3089], ["O", 0.7828, 0.249, 0.3348], ["O", 0.1555, 0.5995, 0.3534], ["Ga", 0.0411, 0.2401, 0.5325], ["O", 0.6585, 0.9914, 0.3048], ["Ga", 0.5722, 0.2837, 0.7544], ["Ga", 0.4235, 0.5876, 0.2979], ["O", 0.2484, 0.6063, 0.8108], ["Ga", 0.8862, 0.8583, 0.8664], ["O", 0.1848, 0.2514, 0.6992], ["Ga", 0.1765, 0.3262, 0.6354], ["O", 0.5498, 0.4595, 0.413], ["Ga", 0.0721, 0.7717, 0.5734], ["Ga", 0.7606, 0.7243, 0.2968], ["Ga", 0.6076, 0.6219, 0.8244], ["Ga", 0.7401, 0.2852, 0.8599], ["O", 0.8614, 0.448, 0.5147], ["Ga", 0.9025, 0.6075, 0.4712], ["O", 0.4323, 0.8692, 0.7964], ["O", 0.4175, 0.4352, 0.3131], ["Ga", 0.3914, 0.435, 0.3878], ["Ga", 0.3528, 0.5452, 0.7977], ["O", 0.7633, 0.6627, 0.3605], ["O", 0.5744, 0.9115, 0.3953], ["Ga", 0.3595, 0.3088, 0.8162], ["Ga", 0.2104, 0.7521, 0.4679], ["Ga", 0.1596, 0.9726, 0.7776], ["O", 0.4429, 0.317, 0.7499], ["Ga", 0.1045, 0.2796, 0.7572], ["O", 0.1213, 0.1153, 0.2826], ["O", 0.2745, 0.2631, 0.3869], ["O", 0.192, 0.4918, 0.6383], ["O", 0.9864, 0.2539, 0.6395], ["Ga", 0.2242, 0.668, 0.2855], ["O", 0.8284, 0.661, 0.2501], ["O", 0.3421, 0.7327, 0.4488], ["O", 0.9775, 0.3795, 0.4131], ["Ga", 0.9789, 0.6836, 0.2759], ["O", 0.798, 0.321, 0.6094], ["O", 0.384, 0.2648, 0.5292], ["Ga", 0.8861, 0.0841, 0.6307], ["O", 0.4033, 0.5942, 0.3699], ["O", 0.209, 0.8258, 0.5294], ["O", 0.698, 0.4136, 0.7114], ["O", 0.121, 0.4308, 0.5268], ["O", 0.8062, 0.2085, 0.7172], ["O", 0.7138, 0.0077, 0.6176], ["O", 0.7588, 0.8094, 0.5606], ["O", 0.6827, 0.9715, 0.4823], ["O", 0.3867, 0.8714, 0.6322], ["Ga", 0.246, 0.1622, 0.3304], ["Ga", 0.929, 0.9203, 0.5419], ["Ga", 0.9797, 0.0641, 0.4317], ["Ga", 0.5379, 0.5299, 0.477], ["Ga", 0.7446, 0.951, 0.3539], ["O", 0.4434, 0.9929, 0.4918], ["Ga", 0.0078, 0.8854, 0.6573], ["Ga", 0.9213, 0.338, 0.6793], ["O", 0.8685, 0.095, 0.3911], ["O", 0.9096, 0.9722, 0.6682], ["O", 0.7772, 0.5582, 0.6034], ["O", 0.983, 0.8908, 0.8024], ["O", 0.123, 0.7028, 0.2481], ["O", 0.5439, 0.3375, 0.6247], ["Ga", 0.0279, 0.6643, 0.6967], ["Ga", 0.6629, 0.4858, 0.6562], ["O", 0.704, 0.737, 0.8755], ["O", 0.5703, 0.1394, 0.8677], ["O", 0.7534, 0.3972, 0.909], ["O", 0.7053, 0.1981, 0.4435], ["O", 0.5616, 0.1203, 0.6523], ["Ga", 0.3157, 0.6779, 0.3842], ["O", 0.9063, 0.9197, 0.4721], ["O", 0.4536, 0.4876, 0.8367], ["O", 0.5354, 0.8718, 0.5596], ["Ga", 0.7852, 0.3835, 0.2982], ["O", 0.5839, 0.9231, 0.7064], ["O", 0.827, 0.8992, 0.303], ["H", 0.6774, 0.524, 0.2321], ["H", 0.5846, 0.6119, 0.2457], ["H", 0.345, 0.193, 0.247], ["H", 0.4577, 0.0991, 0.2815], ["H", 0.6679, 0.7888, 0.8845], ["H", 0.4866, 0.3252, 0.8864], ["H", 0.5104, 0.1732, 0.8677], ["H", 0.7883, 0.481, 0.8951]]}, "structure_after_r2scan": {"lattice_angstrom": [[12.271, 0.0, 0.0], [-6.135, 10.627, 0.0], [0.0, 0.0, 25.854]], "sites_fractional": [["Mo", 0.2371, 0.7225, 0.0619], ["Te", 0.9073, 0.3863, 0.9926], ["Te", 0.9063, 0.3913, 0.1313], ["Mo", 0.4034, 0.055, 0.0623], ["Te", 0.0733, 0.7221, 0.9904], ["Te", 0.069, 0.7214, 0.1305], ["Mo", 0.2338, 0.2197, 0.0611], ["Te", 0.9039, 0.889, 0.9924], ["Te", 0.9041, 0.8886, 0.1308], ["Mo", 0.4022, 0.5551, 0.062], ["Te", 0.0692, 0.2212, 0.9912], ["Te", 0.0699, 0.2204, 0.132], ["Mo", 0.5701, 0.8901, 0.0629], ["Te", 0.2365, 0.5551, 0.9923], ["Te", 0.2366, 0.5557, 0.132], ["Mo", 0.5685, 0.3881, 0.0616], ["Te", 0.2377, 0.0546, 0.9917], ["Te", 0.2354, 0.054, 0.1311], ["Mo", 0.7367, 0.7233, 0.0612], ["Te", 0.4016, 0.3882, 0.9923], ["Te", 0.4002, 0.3861, 0.1307], ["Mo", 0.9035, 0.0563, 0.0615], ["Te", 0.5681, 0.7236, 0.9934], ["Te", 0.5702, 0.7214, 0.1316], ["Mo", 0.7373, 0.2235, 0.0627], ["Te", 0.4044, 0.8896, 0.9926], ["Te", 0.4024, 0.8884, 0.1325], ["Mo", 0.9073, 0.5558, 0.0595], ["Te", 0.5698, 0.2218, 0.9935], ["Te", 0.5693, 0.2234, 0.1321], ["Mo", 0.0705, 0.887, 0.0607], ["Te", 0.7363, 0.5561, 0.9922], ["Te", 0.7409, 0.556, 0.1279], ["Mo", 0.0724, 0.3872, 0.0623], ["Te", 0.7357, 0.0566, 0.9927], ["Te", 0.7377, 0.0572, 0.1322], ["Ga", 0.2736, 0.2423, 0.4657], ["Ga", 0.9844, 0.7294, 0.8195], ["O", 0.2418, 0.016, 0.3515], ["Ga", 0.4571, 0.6894, 0.552], ["Ga", 0.7405, 0.6423, 0.5496], ["O", 0.5026, 0.0498, 0.2803], ["Ga", 0.8302, 0.2225, 0.4019], ["O", 0.0557, 0.5951, 0.4562], ["O", 0.0434, 0.593, 0.5799], ["O", 0.7179, 0.6068, 0.784], ["O", 0.6475, 0.3894, 0.3229], ["O", 0.5406, 0.1146, 0.7572], ["Ga", 0.9911, 0.5193, 0.382], ["O", 0.6679, 0.9923, 0.8093], ["O", 0.8292, 0.4896, 0.4132], ["O", 0.3582, 0.4206, 0.4617], ["Ga", 0.8384, 0.0887, 0.8329], ["O", 0.5869, 0.2195, 0.5336], ["Ga", 0.5306, 0.0196, 0.8152], ["O", 0.3876, 0.2069, 0.2789], ["O", 0.145, 0.2344, 0.5796], ["O", 0.4878, 0.0535, 0.3883], ["O", 0.0961, 0.183, 0.4733], ["O", 0.0166, 0.8218, 0.3155], ["O", 0.0544, 0.3845, 0.7354], ["O", 0.9437, 0.6045, 0.7701], ["Ga", 0.256, 0.7495, 0.7824], ["Ga", 0.5997, 0.85, 0.7681], ["O", 0.6053, 0.5837, 0.6832], ["Ga", 0.3756, 0.0099, 0.6483], ["Ga", 0.4439, 0.5571, 0.6667], ["O", 0.4938, 0.6943, 0.6247], ["Ga", 0.5921, 0.8118, 0.4473], ["O", 0.9171, 0.6962, 0.532], ["O", 0.2274, 0.1287, 0.7906], ["Ga", 0.5695, 0.0255, 0.4483], ["Ga", 0.518, 0.3764, 0.2819], ["O", 0.9275, 0.4845, 0.6689], ["Ga", 0.1921, 0.5386, 0.7163], ["Ga", 0.4092, 0.1224, 0.5181], ["O", 0.9596, 0.7462, 0.4259], ["Ga", 0.1647, 0.5468, 0.5807], ["Ga", 0.4923, 0.9438, 0.3377], ["O", 0.5248, 0.6748, 0.4899], ["O", 0.8982, 0.2467, 0.5066], ["Ga", 0.926, 0.9699, 0.7423], ["Ga", 0.6972, 0.4929, 0.3814], ["Ga", 0.6087, 0.2374, 0.604], ["O", 0.7114, 0.8166, 0.4028], ["Ga", 0.7755, 0.4939, 0.7705], ["O", 0.846, 0.2317, 0.8525], ["O", 0.5867, 0.4712, 0.2252], ["Ga", 0.3333, 0.0191, 0.4077], ["Ga", 0.8178, 0.7617, 0.4263], ["O", 0.0783, 0.974, 0.7178], ["O", 0.6795, 0.3512, 0.8076], ["O", 0.0344, 0.9069, 0.5862], ["O", 0.7516, 0.8459, 0.7505], ["O", 0.1591, 0.8257, 0.8026], ["O", 0.2102, 0.8507, 0.4162], ["O", 0.8714, 0.9948, 0.877], ["O", 0.9542, 0.1157, 0.7758], ["O", 0.5932, 0.6703, 0.2726], ["Ga", 0.0848, 0.8666, 0.3824], ["O", 0.3457, 0.5396, 0.722], ["O", 0.9292, 0.7366, 0.8824], ["O", 0.2311, 0.3518, 0.8036], ["O", 0.4176, 0.2397, 0.8665], ["Ga", 0.9995, 0.4254, 0.4848], ["Ga", 0.3693, 0.8788, 0.5568], ["O", 0.3573, 0.4134, 0.6285], ["Ga", 0.6823, 0.1354, 0.2804], ["Ga", 0.5341, 0.8649, 0.6374], ["O", 0.3046, 0.6785, 0.554], ["Ga", 0.4336, 0.3671, 0.5796], ["O", 0.7247, 0.624, 0.4746], ["O", 0.1729, 0.6793, 0.7182], ["O", 0.3629, 0.7848, 0.3284], ["O", 0.0181, 0.9807, 0.3824], ["Ga", 0.754, 0.2658, 0.5149], ["Ga", 0.6375, 0.0898, 0.706], ["O", 0.3045, 0.5846, 0.2611], ["O", 0.9244, 0.525, 0.3159], ["O", 0.3163, 0.112, 0.4585], ["Ga", 0.7103, 0.9413, 0.5511], ["O", 0.8981, 0.0518, 0.5592], ["O", 0.7397, 0.2755, 0.2415], ["Ga", 0.2753, 0.176, 0.7194], ["O", 0.3158, 0.0617, 0.6987], ["O", 0.3609, 0.0318, 0.5793], ["O", 0.0844, 0.781, 0.6471], ["Ga", 0.877, 0.4792, 0.5932], ["O", 0.8815, 0.7213, 0.6929], ["O", 0.5214, 0.6896, 0.7919], ["O", 0.5576, 0.5178, 0.5489], ["Ga", 0.7396, 0.7027, 0.7232], ["Ga", 0.9961, 0.9657, 0.3092], ["O", 0.7757, 0.2423, 0.338], ["O", 0.1543, 0.5918, 0.3549], ["Ga", 0.0361, 0.2346, 0.5329], ["O", 0.6558, 0.9847, 0.3068], ["Ga", 0.5591, 0.2715, 0.7543], ["Ga", 0.4244, 0.5821, 0.2985], ["O", 0.2386, 0.5942, 0.7966], ["Ga", 0.8821, 0.8559, 0.8717], ["O", 0.1762, 0.2439, 0.7006], ["Ga", 0.167, 0.3211, 0.6379], ["O", 0.5477, 0.4511, 0.4134], ["Ga", 0.0644, 0.7625, 0.5738], ["Ga", 0.7591, 0.7182, 0.2974], ["Ga", 0.6016, 0.6161, 0.8262], ["Ga", 0.7338, 0.2804, 0.8602], ["O", 0.8588, 0.4448, 0.5133], ["Ga", 0.8993, 0.6011, 0.471], ["O", 0.4182, 0.8605, 0.7981], ["O", 0.4206, 0.4308, 0.3135], ["Ga", 0.3909, 0.4286, 0.3873], ["Ga", 0.3505, 0.5354, 0.7966], ["O", 0.7565, 0.6558, 0.3617], ["O", 0.5689, 0.9065, 0.3973], ["Ga", 0.3499, 0.2987, 0.8177], ["Ga", 0.2077, 0.7469, 0.468], ["Ga", 0.1431, 0.9616, 0.7809], ["O", 0.4303, 0.3055, 0.7511], ["Ga", 0.0969, 0.2684, 0.7597], ["O", 0.1159, 0.1114, 0.2837], ["O", 0.2722, 0.2573, 0.3864], ["O", 0.1792, 0.4839, 0.6438], ["O", 0.9751, 0.2456, 0.6431], ["Ga", 0.2231, 0.6619, 0.2867], ["O", 0.8279, 0.656, 0.2516], ["O", 0.3394, 0.7265, 0.4498], ["O", 0.9742, 0.3736, 0.4143], ["Ga", 0.978, 0.6784, 0.2762], ["O", 0.7796, 0.3042, 0.5963], ["O", 0.3663, 0.2515, 0.5302], ["Ga", 0.8796, 0.0766, 0.6313], ["O", 0.4048, 0.5895, 0.371], ["O", 0.202, 0.8167, 0.5303], ["O", 0.6858, 0.4027, 0.7121], ["O", 0.1163, 0.4255, 0.5294], ["O", 0.7925, 0.2065, 0.7198], ["O", 0.7063, 0.9981, 0.6192], ["O", 0.7527, 0.8009, 0.5617], ["O", 0.6758, 0.9628, 0.4842], ["O", 0.3801, 0.8647, 0.633], ["Ga", 0.2446, 0.1585, 0.3289], ["Ga", 0.9228, 0.9136, 0.5427], ["Ga", 0.9745, 0.0575, 0.4325], ["Ga", 0.5347, 0.5237, 0.4766], ["Ga", 0.7424, 0.9454, 0.3552], ["O", 0.4348, 0.9822, 0.4926], ["Ga", 0.0012, 0.8776, 0.6577], ["Ga", 0.9217, 0.3321, 0.6864], ["O", 0.8629, 0.0891, 0.3932], ["O", 0.9036, 0.9643, 0.6685], ["O", 0.7686, 0.5467, 0.6035], ["O", 0.9678, 0.88, 0.8026], ["O", 0.1225, 0.6978, 0.2501], ["O", 0.5313, 0.3285, 0.6248], ["Ga", 0.0116, 0.6502, 0.6956], ["Ga", 0.6539, 0.4746, 0.6561], ["O", 0.7006, 0.7297, 0.8759], ["O", 0.5638, 0.133, 0.8682], ["O", 0.7772, 0.4107, 0.9036], ["O", 0.7021, 0.1915, 0.4482], ["O", 0.5543, 0.1143, 0.6521], ["Ga", 0.3146, 0.6711, 0.3849], ["O", 0.9014, 0.9134, 0.4731], ["O", 0.4481, 0.479, 0.8359], ["O", 0.5276, 0.8642, 0.5606], ["Ga", 0.7857, 0.3769, 0.2981], ["O", 0.5739, 0.9149, 0.7072], ["O", 0.8237, 0.8925, 0.305], ["H", 0.6786, 0.5209, 0.2295], ["H", 0.5856, 0.6142, 0.2436], ["H", 0.3469, 0.1818, 0.2453], ["H", 0.4586, 0.0972, 0.2828], ["H", 0.6553, 0.7586, 0.8977], ["H", 0.4469, 0.2958, 0.896], ["H", 0.5025, 0.1647, 0.8694], ["H", 0.7266, 0.4491, 0.8967]]}, "definitions": "The barrier for holes is the channel's valence edge less the insulator's, and that for electrons is the insulator's conduction edge less the channel's. By our own rule, the glass's valence edge passes over one filled level for every 20 anions, which in oxides usually puts it 0.2 to 0.7 eV under the highest, and with nitrogen can put it further. Its conduction edge passes over up to as many empty levels that are spread over fewer than ten atoms.", "run_times": ["r²SCAN and HSE06 on the channel in our DFT code, 2 runs (3 to 12 atoms): 17 to 235 s each on 16 vCPUs (AMD EPYC, Intel Xeon).", "melt, quench and vibrations of the glass with PET-MAD, 6 runs (125 atoms): 2,142 to 2,286 s each on 4 vCPUs (AMD EPYC).", "r²SCAN relaxation of the glass in our DFT code, 6 runs (125 atoms): 135 to 645 s each on 16 vCPUs (AMD EPYC, Intel Xeon).", "levels of the glass in our DFT code, once with HSE06 and twice with dielectric-dependent PBE0, 6 runs (125 atoms): 434 to 827 s each on 16 vCPUs (AMD EPYC).", "melt and quench of the film with PET-MAD, 16 runs (182 atoms): 2,116 to 4,493 s each on 4 vCPUs (AMD EPYC).", "relaxation of the sheet on the film with PET-MAD and D3, 16 runs (218 atoms): 490 to 1,117 s each on 4 vCPUs (AMD EPYC).", "r²SCAN+rVV10 relaxation of the stack in our DFT code, 15 runs (218 atoms): 106 to 321 s each on 16 vCPUs (AMD EPYC, Intel Xeon).", "r²SCAN+rVV10 relaxation of the stack in our DFT code, with no result as it stopped with an error, 2 runs: 281 to 471 s each on 16 vCPUs (AMD EPYC, Intel Xeon)."]}